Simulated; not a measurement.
{"formula": "CsTbSiS4", "space_group": "P2_12_12_1", "property": "second-order optical susceptibility", "method": {"name": "r²SCAN perturbation theory to third order, for the electrons at low frequency with the ions held, on the structure from r²SCAN+rVV10", "program": "Our DFT code, with our own scripts for the figures over directions", "known_error": "In our tests on 17 crystals with gaps over 1.5 eV in r²SCAN, a main entry was typically 15% from the one measured with infrared light and at worst 3 times it, in NaNO₂, and small entries were far rougher."}, "notes": ["The response has local fields but no excitons, and keeps r²SCAN's own gap, which is about 3.3 eV on its k-mesh, though a mesh can miss the band edges.", "d is half of χ⁽²⁾, in Voigt's notation with x, y and z along a, b and c. Symmetry, and Kleinman's at low frequency, gives the entries that aren't listed, and all change sign in the inverted crystal.", "A powder's d is Kurtz and Perry's root mean square over orientations, which ignores phase matching. The largest d is a size, without its sign.", "The tests that give the known error had no compound of Tb.", "The remaining notes are on the crystal's structure and ground state.", "Tb is calculated as trivalent, with its 4f electrons held in the core, so their moment and levels are left out. Its PAW file is pslibrary's, regenerated with an added f projector that was set by agreement with VASP.", "The gap in r²SCAN+rVV10 is usually too narrow, but the 4f levels that are left out, above all Pr's and Tb's, can really lie inside a wide gap, and make the real one narrower still."], "structure": {"cell": {"a": 6.318, "b": 6.667, "c": 17.575}, "sites": [["Cs", "4a", -0.0016, 0.01, 0.0315], ["Tb", "4a", 0.2072, 0.5177, 0.7281], ["Si", "4a", 0.2102, 0.0196, 0.3337], ["S", "4a", 0.0547, 0.5153, 0.0945], ["S", "4a", 0.0666, 0.7477, 0.8544], ["S", "4a", 0.1043, 0.246, 0.8456], ["S", "4a", 0.111, 0.0722, 0.2202]], "relaxed_in": "r²SCAN+rVV10", "starting_structure": "a measured one from the Crystallography Open Database"}, "values": {"powder_d_pm_per_V": 0.61, "largest_d_with_pump_and_harmonic_polarised_alike_pm_per_V": 0.83, "light_polarised_for_that_d": "at θ = 55° from z and φ = 45° from x", "d_pm_per_V": {"d14": -0.72}, "refractive_indices_for_light_polarised": {"along a": 2.162, "along b": 2.121, "along c": 1.953}, "miller_ratio_pm_per_V": 0.016}, "ground_state": {"method": "r²SCAN+rVV10", "program": "our DFT code", "energy_above_hull_meV_per_atom": 0, "magnetic_order_without_4f_moments": "none"}, "notes_on_the_results": {"notes": ["Miller's ratio is the powder's d over the cube of the mean linear susceptibility. The run bounds its own numerical error at 0.02 pm/V in an entry of d."]}, "run_times": {"this_property": ["Our DFT code, r²SCAN DFPT Raman tensors and χ⁽²⁾ with their ground state (28 atoms, 9 k-points, 72-point k-mesh for the field's response in a reduced basis): 38 min on 16 vCPUs (AMD EPYC)."]}}